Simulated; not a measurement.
{"formula": "SnTeSe3", "space_group": "P6_3mc", "property": "optical response and colour of a metal", "method": {"name": "r²SCAN+rVV10", "program": "dft", "known_error": "In our tests on 21 metals, its reflectance near 633 nm missed the measured one by 4 percentage points in the median, but by 19 to 28 in copper, TiN and AuAl₂, and in an earlier test by 38 in VN."}, "notes": ["The spectrum is that of independent particles, without local fields or spin–orbit coupling. The free electrons' damping isn't calculated, but taken as 0.1 eV. The transitions between bands are smeared by 0.1 eV, and their lifetimes, which would smooth peaks and dips, are left out.", "A reflectance is a flat surface's at normal incidence, and the colour is that of its mirror reflection in daylight. They and ε are means over polarisations. The film is free-standing and has that mean ε, and the sunlight is AM1.5G. The sphere is far smaller than the wavelength, and a value for a range is a mean over photon energy. The dip is the lowest clear local minimum from 390 to 750 nm, and its place is only rough.", "Local fields would change ε most for light polarised perpendicular to its layers."], "caution": "Some of these results are doubtful; see the notes after them.", "values": {"unscreened_plasma_energy_of_free_electrons_eV": null, "polarisation_of_plasmon_and_onset": "none, as they are those of the mean ε", "lowest_plasmon_eV": null, "interband_onset_eV": null, "reflectance_percent": {"450 nm": 60, "550 nm": 58, "633 nm": 55, "650 nm": 55}, "permittivity_at_633_nm": {"ε1": 11, "ε2": 28}, "dip_in_reflectance": {"wavelength_nm": 510, "reflectance_percent": 54}, "interband_ε2": {"0.5 eV": 21, "0.75 eV": 28, "1 eV": 27, "1.25 eV": 25, "1.5 eV": 30, "2 eV": 29, "3 eV": 22, "5 eV": 3.9}, "colour_CIELAB": {"L*": 80, "a*": 2, "b*": -2, "C*": 3}, "sunlight_absorbed_by_an_opaque_piece_percent": 44, "daylight_through_a_10_nm_film_percent": 16, "width_of_hyperbolic_range_eV": 0.0, "absorption_of_a_small_sphere_in_water_um2_per_um3": {"400 to 700 nm": 9.6, "700 to 1350 nm": 2.9}, "mean_interband_ε2_from_800_to_2500_nm": 27}, "structure": {"cell": {"a": 4.018, "c": 19.672}, "sites": [["Sn", "2b", "1/3", "2/3", 0], ["Te", "2a", 0, 0, 0.2012], ["Se", "2a", 0, 0, 0.4247], ["Se", "2b", "1/3", "2/3", 0.2832], ["Se", "2b", "1/3", "2/3", 0.6154]], "relaxed_in": "r²SCAN+rVV10", "starting_structure": "a calculated one from the Alexandria database"}, "ground_state": {"method": "r²SCAN+rVV10", "program": "dft", "energy_above_hull_meV_per_atom": 102, "magnetic_order": "none"}, "notes_on_the_results": {"notes": ["In this method it is a semimetal, whose few free carriers depend on how the Fermi level is smeared. Their plasma energy comes out about 0.3 eV, which is too rough to count as a value, and the plasmon gets none either.", "Up to 8 eV, the mean ε₂ of the transitions between bands has local peaks of 31 at 1.6 eV and 28 at 2.7 eV. It is already over 1 at 0.3 eV, the lowest energy that is looked at, so no onset is given.", "The absorption of a small sphere of it in water has no strong, clear peak between 0.5 and 5 eV, but rises to 139 μm² per μm³ by 5 eV. The sphere's plasmon needs ε₁ near −3.5 and a small ε₂.", "From 7.69 eV to 8 eV, the highest that is looked at, ε₁ is negative for one polarisation and positive for another, and that is the widest of several such stretches. But to count as hyperbolic it has to be larger in size than ε₂ in both, and no such range is 0.05 eV wide. Within that stretch it comes nearest at 7.99 eV, where ε is −0.66 + 2.3i across c and 0.38 + 2.8i along c.", "The remaining notes are on the crystal's structure and ground state.", "The ground state's bands, in r²SCAN+rVV10, touch or overlap only slightly, and that functional can close a real gap."]}, "run_times": {"this_property": ["r²SCAN+rVV10 single point with independent-particle optics (10 atoms, 162 k-points, 76 empty bands): 76 min on 4 vCPUs (AMD EPYC)."]}}